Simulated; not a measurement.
{"material": "amorphous SiO₂/largely crystalline HfO₂ with an oxide layer of 75% Sr and 25% Ti", "family": "dipole layers between amorphous silica and largely crystalline hafnia", "design": {"dopant": "Ti", "codopant": "Sr", "share": 75}, "added_cations_1e14_per_cm2": {"Sr": 5.44, "Ti": 1.81}, "method": "Learned potentials made this structure. NEP89 quenched the two films, and PET-MAD relaxed them, and then, with every mass set to 25 u, melted the middle of the stack at 5000 K, held it at 3200 K for 4.5 ps, cooled it to 1400 K in 9 ps and then to 100 K, and relaxed it. r²SCAN at 500 eV (PAW, Γ point, dipole correction) then relaxed it for up to 12 steps, towards 0.12 eV/Å. Atoms tagged 0 stayed where the potentials put them, and those tagged 2 moved as one body. The undoped stacks' and crystalline oxides' values were calculated beforehand in the DFT code, with the same PAW files. A threshold shift is the vacuum step of a blank, which is the same stack with a layer of HfO₂, less this stack's.", "check_against_measurements": "This method missed its check: for six elements, differences between mean shifts were 0.32 V off, where 0.25 was allowed and predicting no change gives 0.44. That supports a large change's direction, and not its size. The other quantities are unchecked. Measured with Sr alone, in other stacks: the most negative of five caps of unknown dose (Kirsch et al., Applied Physics Letters, 2008), whose shifts were 0.25 to 0.6 V in size (Sivasubramani et al., VLSI Symposium 2007). Measured with Ti alone, in other stacks: about +0.25 V for 1 nm of its oxide (Maeng et al., Applied Physics Letters 96, 082905, 2010).", "limits": "There is no silicon channel, gate metal or fixed charge, and the layer was put at the interface by hand. The potentials have no explicit long-range electrostatics. PET-MAD's energies favour large dipoles more than r²SCAN's do, so it probably exaggerates differences between layers. The slab's free faces can set its gap. The melt's height is fixed by an assumed volume for each oxide, which the added thickness mostly repeats.", "note": "This is one small glass. Its step scatters from glass to glass by 0.6 to 1.2 V, depending on the layer, so only the mean of many is a prediction. A state's shares are as the DFT code divides it among the atoms, and another division would give other shares.", "zero_of_the_shifts": "The blank only adds HfO₂ to HfO₂, which should shift nothing, yet its vacuum step lies 0.26 ± 0.05 V from that of the stack with no layer, for an unknown cause. So the zero of these shifts is unsure by about that much, and those from the blank were mostly more negative than the measured ones.", "threshold_shift_of_all_cells_V": {"mean": -0.927, "standard_error": 0.08, "cells": 128, "mean_from_the_stack_with_no_layer": -0.662}, "r2SCAN": {"vacuum_step_hafnia_less_silica_eV": -0.422, "slab_gap_eV": 3.337, "highest_filled_state_shares": {"O": 0.93, "Si": 0.02, "Hf": 0.0, "Ti": 0.0, "Sr": 0.04}, "lowest_empty_state_shares": {"O": 0.21, "Si": 0.0, "Hf": 0.04, "Ti": 0.74, "Sr": 0.01}, "threshold_shift_V": -0.032, "largest_force_left_eV_per_angstrom": 0.084, "dopants": {"Sr": {"effective_coordination_number": 5.16, "oxygen_bond_angstrom": 2.538, "share_of_its_oxygens_on_Si": 0.68, "share_of_its_oxygens_on_Hf": 0.27}, "Ti": {"effective_coordination_number": 3.94, "oxygen_bond_angstrom": 1.863, "share_of_its_oxygens_on_Si": 0.12, "share_of_its_oxygens_on_Hf": 0.5}}, "Si_O_Si_bridges": 41, "oxygens_on_one_Si": 14, "O_O_bonds": 0}, "structure_from_the_learned_potentials": {"cell_angstrom": [10.5, 10.5, 29.0], "elements": "O O Si Si Si O O O Si O O Si O O Si O Si O Si Si O O O O O Si O Si O O O O Si O Si Si O O Si O O O O Si O O O O O O Si O O Si O O O O O O Si O Si O Si Si O O O Si Si O O O O O O O Hf O O Hf O Hf O Hf Hf O Hf O Hf Hf O O Hf O O O Hf O O O O O O Hf O O Hf O O Hf O O Hf O Hf O Hf O Hf Hf Hf O Hf O Hf O O O Hf O O O O O O O O O Hf O O Hf Ti O Sr O O Sr Ti O Sr O O O O Sr O O Sr Sr", "tags": "111000111001100110111010000111100000001000100111101011110011111010111000221111211121221112211211222122211221112111112111122122111212121122111112111111111111111111", "positions_angstrom": [[4.952, 7.443, 9.82], [10.406, 3.036, 12.055], [1.042, 6.554, 10.889], [5.177, 0.056, 6.745], [10.236, 8.836, 7.131], [8.065, 0.122, 8.444], [1.885, 2.482, 10.41], [4.223, 5.867, 16.416], [4.884, 1.592, 10.73], [1.141, 4.42, 7.525], [4.697, 5.555, 5.564], [1.763, 3.324, 16.704], [4.806, 2.749, 9.574], [2.021, 5.082, 5.16], [1.091, 3.98, 5.958], [1.162, 0.087, 10.224], [3.566, 7.96, 10.573], [6.965, 6.523, 6.708], [0.953, 9.082, 9.754], [4.805, 4.314, 9.31], [0.977, 6.171, 9.316], [5.476, 10.496, 8.308], [7.729, 6.846, 9.035], [4.266, 1.364, 6.346], [8.49, 2.088, 6.715], [3.159, 6.142, 5.69], [2.283, 10.496, 5.374], [6.728, 10.42, 9.328], [2.421, 3.61, 12.864], [0.176, 5.64, 11.844], [5.638, 4.908, 10.572], [9.384, 10.019, 6.335], [2.674, 8.983, 5.888], [4.204, 9.258, 6.466], [2.622, 1.268, 6.358], [8.585, 3.684, 6.372], [8.774, 4.814, 7.552], [2.877, 6.382, 7.278], [2.267, 1.125, 9.603], [6.706, 0.15, 6.139], [2.934, 7.616, 5.006], [1.292, 8.655, 6.72], [9.16, 4.582, 13.809], [8.154, 0.487, 6.866], [1.854, 2.555, 5.78], [6.918, 9.049, 10.18], [3.262, 4.827, 9.246], [3.802, 8.848, 11.865], [1.177, 4.732, 16.16], [9.471, 7.399, 6.938], [1.5, 2.56, 12.063], [7.084, 4.106, 5.781], [6.923, 6.844, 11.519], [9.624, 4.431, 12.298], [6.401, 0.95, 10.506], [2.655, 6.656, 11.252], [10.009, 3.853, 5.525], [5.543, 4.683, 7.928], [2.509, 7.381, 15.192], [0.494, 8.118, 11.021], [6.608, 7.469, 10.048], [1.657, 1.142, 12.81], [4.124, 7.317, 15.624], [2.164, 1.002, 7.918], [6.821, 5.174, 11.686], [2.068, 5.464, 8.341], [0.769, 2.054, 16.47], [3.706, 0.612, 10.129], [4.798, 1.805, 12.275], [8.352, 6.4, 7.57], [6.032, 5.204, 6.454], [10.206, 9.215, 8.712], [9.41, 3.374, 22.349], [1.904, 10.235, 21.73], [10.188, 1.764, 20.426], [5.075, 7.31, 14.344], [0.17, 8.752, 16.9], [4.743, 7.052, 18.799], [3.347, 8.635, 22.179], [9.753, 3.351, 18.479], [8.097, 4.669, 16.738], [6.138, 10.357, 16.643], [9.989, 8.718, 23.994], [5.941, 3.693, 21.126], [1.935, 1.64, 23.655], [3.116, 1.598, 21.992], [3.762, 2.128, 18.617], [5.091, 5.69, 21.165], [9.05, 8.488, 18.51], [4.164, 3.417, 22.145], [8.722, 1.456, 22.144], [0.766, 0.016, 19.999], [0.155, 8.581, 19.834], [6.846, 4.791, 22.89], [6.025, 0.12, 21.094], [4.512, 0.53, 17.698], [9.801, 7.068, 22.108], [7.248, 7.782, 23.92], [5.972, 6.655, 22.968], [2.238, 7.026, 18.041], [9.915, 10.21, 21.854], [1.54, 3.59, 21.856], [2.016, 8.686, 23.809], [6.799, 2.224, 22.154], [9.998, 0.033, 15.141], [0.661, 6.961, 23.569], [1.758, 6.85, 21.87], [2.246, 1.756, 20.082], [6.275, 7.56, 19.991], [2.52, 5.247, 20.083], [1.928, 5.066, 23.878], [0.888, 6.798, 16.306], [2.023, 3.579, 18.335], [9.777, 0.07, 18.446], [8.636, 1.651, 18.639], [5.428, 9.435, 19.406], [8.755, 5.278, 22.11], [10.282, 5.234, 20.331], [0.763, 3.478, 19.953], [4.828, 3.814, 18.944], [1.167, 6.849, 19.827], [3.058, 5.211, 22.17], [0.547, 3.423, 23.55], [2.004, 10.28, 18.322], [8.418, 8.578, 22.515], [9.931, 1.458, 23.837], [3.679, 9.001, 18.429], [7.663, 4.414, 20.202], [7.57, 1.137, 20.122], [7.414, 10.372, 22.513], [3.783, 5.454, 18.332], [9.951, 5.249, 23.89], [5.673, 0.301, 14.9], [5.432, 8.426, 21.732], [7.476, 6.873, 21.533], [2.869, 8.378, 20.224], [3.977, 6.802, 23.23], [4.343, 0.059, 22.417], [7.897, 8.733, 14.123], [9.924, 7.248, 15.039], [8.658, 5.142, 18.5], [4.81, 1.65, 20.357], [7.638, 6.923, 18.614], [0.723, 10.308, 23.443], [0.915, 0.026, 16.481], [2.479, 8.506, 9.437], [3.881, 5.393, 13.086], [7.437, 1.378, 17.093], [10.162, 6.577, 18.141], [3.607, 1.69, 14.283], [9.09, 8.944, 15.356], [8.28, 4.549, 11.332], [7.494, 6.142, 14.793], [7.869, 9.072, 16.868], [4.555, 8.584, 16.614], [3.308, 2.857, 16.491], [6.252, 4.855, 13.124], [5.97, 9.45, 12.896], [2.232, 10.279, 15.446], [7.882, 8.949, 20.181], [1.624, 9.382, 13.176], [9.115, 2.821, 15.365]]}, "structure_after_r2SCAN": {"cell_angstrom": [10.5, 10.5, 29.0], "elements": "O O Si Si Si O O O Si O O Si O O Si O Si O Si Si O O O O O Si O Si O O O O Si O Si Si O O Si O O O O Si O O O O O O Si O O Si O O O O O O Si O Si O Si Si O O O Si Si O O O O O O O Hf O O Hf O Hf O Hf Hf O Hf O Hf Hf O O Hf O O O Hf O O O O O O Hf O O Hf O O Hf O O Hf O Hf O Hf O Hf Hf Hf O Hf O Hf O O O Hf O O O O O O O O O Hf O O Hf Ti O Sr O O Sr Ti O Sr O O O O Sr O O Sr Sr", "tags": "111000111001100110111010000111100000001000100111101011110011111010111000221111211121221112211211222122211221112111112111122122111212121122111112111111111111111111", "positions_angstrom": [[4.974, 7.488, 9.796], [10.404, 3.204, 12.09], [1.086, 6.66, 10.845], [5.177, 0.056, 6.745], [10.236, 8.836, 7.131], [8.065, 0.122, 8.444], [1.792, 2.616, 10.299], [4.255, 6.451, 16.215], [4.886, 1.664, 10.67], [1.141, 4.42, 7.525], [4.697, 5.555, 5.564], [1.808, 3.963, 16.481], [4.857, 2.784, 9.502], [2.021, 5.082, 5.16], [1.091, 3.98, 5.958], [1.133, 0.168, 10.218], [3.598, 8.054, 10.533], [6.965, 6.523, 6.708], [0.977, 9.16, 9.728], [4.801, 4.356, 9.311], [1.015, 6.258, 9.275], [5.476, 10.496, 8.308], [7.736, 6.864, 9.03], [4.266, 1.364, 6.346], [8.49, 2.088, 6.715], [3.159, 6.142, 5.69], [2.283, 10.496, 5.374], [6.729, 10.419, 9.321], [2.453, 3.908, 12.662], [0.136, 5.761, 11.71], [5.61, 4.948, 10.577], [9.384, 10.019, 6.335], [2.674, 8.983, 5.888], [4.204, 9.258, 6.466], [2.622, 1.268, 6.358], [8.585, 3.684, 6.372], [8.774, 4.814, 7.552], [2.877, 6.382, 7.278], [2.218, 1.221, 9.588], [6.706, 0.15, 6.139], [2.934, 7.616, 5.006], [1.292, 8.655, 6.72], [9.146, 4.957, 13.702], [8.154, 0.487, 6.866], [1.854, 2.555, 5.78], [6.942, 9.072, 10.187], [3.253, 4.833, 9.247], [3.844, 8.994, 11.78], [1.292, 5.394, 15.914], [9.471, 7.399, 6.938], [1.519, 2.794, 11.97], [7.084, 4.106, 5.781], [6.948, 6.865, 11.517], [9.593, 4.602, 12.222], [6.381, 0.96, 10.483], [2.69, 6.765, 11.229], [10.009, 3.853, 5.525], [5.543, 4.683, 7.928], [2.61, 7.974, 14.971], [0.546, 8.218, 11.007], [6.626, 7.494, 10.055], [1.777, 1.403, 12.712], [4.218, 7.907, 15.438], [2.164, 1.002, 7.918], [6.761, 5.211, 11.709], [2.068, 5.464, 8.341], [0.793, 2.701, 16.282], [3.657, 0.734, 10.125], [4.86, 1.904, 12.212], [8.352, 6.4, 7.57], [6.032, 5.204, 6.454], [10.206, 9.215, 8.712], [9.496, 4.081, 22.144], [1.99, 10.942, 21.525], [10.264, 2.466, 20.226], [5.201, 7.822, 14.189], [0.18, 9.383, 16.735], [4.823, 7.703, 18.575], [3.433, 9.342, 21.973], [9.842, 4.052, 18.291], [8.084, 5.288, 16.564], [6.235, 10.959, 16.55], [10.075, 9.425, 23.788], [6.045, 4.382, 20.961], [2.021, 2.347, 23.45], [3.202, 2.305, 21.787], [3.825, 2.784, 18.406], [5.18, 6.41, 20.947], [9.118, 9.152, 18.326], [4.25, 4.124, 21.939], [8.808, 2.162, 21.939], [0.83, 0.707, 19.812], [0.225, 9.258, 19.642], [6.932, 5.498, 22.684], [6.11, 0.778, 20.876], [4.538, 1.171, 17.478], [9.887, 7.775, 21.902], [7.334, 8.488, 23.715], [6.058, 7.362, 22.763], [2.313, 7.728, 17.836], [10.001, 10.917, 21.648], [1.626, 4.297, 21.65], [2.102, 9.393, 23.603], [6.898, 2.947, 21.99], [9.954, 0.684, 15.014], [0.747, 7.668, 23.363], [1.844, 7.557, 21.665], [2.318, 2.462, 19.876], [6.326, 8.223, 19.789], [2.581, 5.93, 19.871], [2.013, 5.772, 23.673], [0.974, 7.431, 16.127], [2.091, 4.26, 18.104], [9.832, 0.752, 18.262], [8.724, 2.353, 18.482], [5.513, 10.095, 19.145], [8.841, 5.985, 21.904], [10.361, 5.934, 20.16], [0.847, 4.186, 19.745], [4.884, 4.471, 18.717], [1.234, 7.534, 19.635], [3.144, 5.918, 21.964], [0.633, 4.13, 23.344], [2.041, 10.951, 18.137], [8.503, 9.285, 22.31], [10.017, 2.165, 23.631], [3.724, 9.658, 18.204], [7.735, 5.089, 19.99], [7.645, 1.852, 19.952], [7.5, 11.078, 22.307], [3.851, 6.107, 18.148], [10.037, 5.956, 23.684], [5.834, 0.843, 14.79], [5.518, 9.133, 21.526], [7.56, 7.58, 21.332], [2.967, 9.07, 20.022], [4.063, 7.508, 23.025], [4.429, 0.766, 22.211], [7.974, 9.236, 13.907], [10.124, 7.921, 14.761], [8.705, 5.805, 18.276], [4.884, 2.307, 20.141], [7.728, 7.6, 18.45], [0.809, 11.015, 23.237], [0.913, 0.65, 16.335], [2.506, 8.607, 9.397], [3.83, 5.702, 13.288], [7.506, 2.005, 16.969], [10.246, 7.203, 17.927], [3.659, 2.072, 14.214], [9.14, 9.538, 15.142], [8.204, 4.547, 11.324], [7.544, 6.643, 14.522], [7.929, 9.675, 16.672], [4.611, 9.192, 16.403], [3.343, 3.473, 16.246], [6.178, 5.005, 13.168], [5.962, 9.918, 12.792], [2.22, 10.786, 15.324], [7.93, 9.664, 19.98], [1.703, 9.639, 13.072], [9.018, 3.183, 15.186]]}, "run_times": ["melt and quench of 2 cells with the learned potential PET-MAD, 64 runs (162 atoms): 2,042 to 5,028 s each on 4 vCPUs (AMD EPYC, Intel Xeon).", "r²SCAN relaxation, 128 runs (162 atoms): 118 to 1,230 s each on 16 vCPUs (AMD EPYC, Intel Xeon).", "HSE06 single point, 4 runs (162 atoms): 370 to 527 s each on 16 vCPUs (AMD EPYC)."]}